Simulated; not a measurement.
{"formula": "Ta3Cu", "space_group": "Cmmm", "property": "orbital make-up of the electronic states", "method": {"name": "r²SCAN, with Löwdin's projections of the states", "program": "our DFT code", "known_error": "In our tests on 61 crystals, our DFT code and VASP agreed within 0.05 eV on a centre and 1 point on a share nine times in ten, but another choice of orbitals often changes a share by 10 to 60% of itself, and typically moves a centre by 0.1 eV, or by 0.3 for an early metal's d and 0.7 for a metal's p."}, "notes": ["Our DFT code projects the states on free atoms' orbitals, made orthogonal by Löwdin's method, and our own script averages over energy, so counts and shares are approximate.", "A shell's centre is the mean energy of the middle 80% of its filled states, over all its element's atoms, and its marks are the means around their 10% and 90% points. Its count includes its share of the bonds, so a formally empty shell has one too.", "Energies are from the Fermi level, and states are counted down to −12 eV, or −17 for Ta 5d. A shell may have gaps between its marks, so its centre is a mean and needn't be a level. Weight in a distant band can pull a mark far out, and the centre too.", "Densities of states are of both spins, and are converged to about 5%, except beside narrow peaks and in dips. Those at the Fermi level are averaged over about 0.1 eV, so beside a steep edge they take in its tail.", "The rest of the states lies in shells that aren't named, such as most elements' outer s, or in no orbital, as between the atoms. Most metals' empty p shells aren't projected on, so their neighbours' counts and shares take in part of that weight.", "These states are calculated without spin–orbit coupling, which would split Ta 5d."], "values": {"filled_shells": {"Ta 5d": {"electrons_per_atom": 4.1, "centre_eV": -1.94, "lower_mark_eV": -4.3, "upper_mark_eV": -0.4}, "Cu 3d": {"electrons_per_atom": 9.6, "centre_eV": -3.51, "lower_mark_eV": -4.4, "upper_mark_eV": -2.3}}, "states_at_the_fermi_level_per_eV_per_atom": 0.84, "mean_states_per_eV_per_atom_in_ranges_from_the_fermi_level": {"−1.5 to 0 eV": 1.11, "−0.3 to 0 eV": 0.91, "0 to 0.3 eV": 0.78, "0 to 1.5 eV": 0.57}, "shares_at_the_fermi_level_percent": {"Ta 5d": 77, "Cu 3d": 4, "the rest": 19}, "states_at_the_fermi_level_per_eV_per_atom_of_its_element": {"Ta 5d": 0.87, "Cu 3d": 0.13}}, "structure": {"cell": {"a": 3.481, "b": 4.321, "c": 8.769}, "sites": [["Ta", "2a", 0, 0, 0], ["Ta", "4l", 0, 0.5, 0.2681], ["Cu", "2d", 0, 0, 0.5]], "relaxed_in": "r²SCAN", "starting_structure": "a calculated one from the Alexandria database"}, "ground_state": {"method": "r²SCAN", "program": "our DFT code", "energy_above_hull_meV_per_atom": 75, "magnetic_order": "none"}, "notes_on_the_results": {"notes": ["Within 1.5 eV of the Fermi level the density of states, per eV and atom and averaged over about 0.1 eV, is highest (1.25) at −1.05 eV. Within 1.5 eV of the Fermi level it is lowest (0.27) at the upper end of that range."]}, "run_times": {"this_property": ["Our DFT code, r²SCAN single point with density of states (4 atoms, 676 k-points, 4,608-point k-mesh for the density of states): 38 s on 4 vCPUs (AMD EPYC)."]}}